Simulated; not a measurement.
{"formula": "Hf3P", "space_group": "P4_2/n", "property": "orbital make-up of the electronic states", "method": {"name": "r²SCAN, with Löwdin's projections of the states", "program": "our DFT code", "known_error": "In our tests on 61 crystals, our DFT code and VASP agreed within 0.05 eV on a centre and 1 point on a share nine times in ten, but another choice of orbitals often changes a share by 10 to 60% of itself, and typically moves a centre by 0.1 eV, or by 0.3 for an early metal's d and 0.7 for a metal's p."}, "notes": ["Our DFT code projects the states on free atoms' orbitals, made orthogonal by Löwdin's method, and our own script averages over energy, so counts and shares are approximate.", "A shell's centre is the mean energy of the middle 80% of its filled states, over all its element's atoms, and its marks are the means around their 10% and 90% points. Its count includes its share of the bonds, so a formally empty shell has one too.", "Energies are from the Fermi level, and states are counted down to −17 eV. A shell may have gaps between its marks, so its centre is a mean and needn't be a level. Weight in a distant band can pull a mark far out, and the centre too.", "Densities of states are of both spins, and are converged to about 5%, except beside narrow peaks and in dips. Those at the Fermi level are averaged over about 0.1 eV, so beside a steep edge they take in its tail.", "The rest of the states lies in shells that aren't named, such as most elements' outer s, or in no orbital, as between the atoms. Most metals' empty p shells aren't projected on, so their neighbours' counts and shares take in part of that weight.", "These states are calculated without spin–orbit coupling, which would split Hf 5d."], "caution": "The crystal's structure or ground state is in some doubt; see the notes after the results.", "values": {"filled_shells": {"Hf 5d": {"electrons_per_atom": 3.1, "centre_eV": -1.95, "lower_mark_eV": -6.0, "upper_mark_eV": -0.4}, "P 3p": {"electrons_per_atom": 3.7, "centre_eV": -4.55, "lower_mark_eV": -6.1, "upper_mark_eV": -2.4}}, "states_at_the_fermi_level_per_eV_per_atom": 0.54, "mean_states_per_eV_per_atom_in_ranges_from_the_fermi_level": {"−1.5 to 0 eV": 0.88, "−0.3 to 0 eV": 0.67, "0 to 0.3 eV": 0.55, "0 to 1.5 eV": 0.58}, "shares_at_the_fermi_level_percent": {"Hf 5d": 88, "P 3p": 3, "the rest": 9}, "states_at_the_fermi_level_per_eV_per_atom_of_its_element": {"Hf 5d": 0.63, "P 3p": 0.058}}, "structure": {"origin_choice": 2, "cell": {"a": 10.676, "c": 5.296}, "sites": [["Hf", "8g", 0.0343, 0.5689, 0.2387], ["Hf", "8g", 0.112, 0.2225, 0.0293], ["Hf", "8g", 0.1427, 0.6655, 0.7182], ["P", "8g", 0.0446, 0.2094, 0.5363]], "relaxed_in": "r²SCAN", "starting_structure": "a calculated one from the Materials Project"}, "ground_state": {"method": "r²SCAN", "program": "our DFT code", "energy_above_hull_meV_per_atom": 0, "magnetic_order": "none"}, "notes_on_the_results": {"notes": ["Within 1.5 eV of the Fermi level the density of states, per eV and atom and averaged over about 0.1 eV, is highest (1.10) at −1.00 eV. It stays above half of that from −2.63 to −0.03 eV, which reaches beyond those 1.5 eV. Within 1.5 eV of the Fermi level it is lowest (0.43) at +1.05 eV.", "The remaining notes are on the crystal's structure and ground state.", "Only estimates put some other structures of this formula higher, so one may still be lower. They rest partly on a stored DFT result in VASP's r²SCAN, shifted by a fit to the scale of our DFT code's r²SCAN, and partly on a structure that a learned potential relaxed, and DFT didn't."]}, "run_times": {"this_property": ["Our DFT code, r²SCAN single point with density of states (32 atoms, 112 k-points, 468-point k-mesh for the density of states): 3.6 min on 16 vCPUs (AMD EPYC)."]}}